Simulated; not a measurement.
{"formula": "Lu2Co3Si5", "space_group": "C2/c", "property": "orbital make-up of the electronic states", "method": {"name": "r²SCAN, with Löwdin's projections of the states", "program": "our DFT code", "known_error": "In our tests on 61 crystals, our DFT code and VASP agreed within 0.05 eV on a centre and 1 point on a share nine times in ten, but another choice of orbitals often changes a share by 10 to 60% of itself, and typically moves a centre by 0.1 eV, or by 0.3 for an early metal's d and 0.7 for a metal's p."}, "notes": ["Our DFT code projects the states on free atoms' orbitals, made orthogonal by Löwdin's method, and our own script averages over energy, so counts and shares are approximate.", "A shell's centre is the mean energy of the middle 80% of its filled states, over all its element's atoms, and its marks are the means around their 10% and 90% points. Its count includes its share of the bonds, so a formally empty shell has one too.", "Energies are from the Fermi level, and states are counted down to −12 eV, or −17 for Lu 5d and Si 3p. A shell may have gaps between its marks, so its centre is a mean and needn't be a level. Weight in a distant band can pull a mark far out, and the centre too.", "Densities of states are of both spins, and are converged to about 5%, except beside narrow peaks and in dips. Those at the Fermi level are averaged over about 0.1 eV, so beside a steep edge they take in its tail.", "The rest of the states lies in shells that aren't named, such as most elements' outer s, or in no orbital, as between the atoms. Most metals' empty p shells aren't projected on, so their neighbours' counts and shares take in part of that weight.", "The d shell of Lu is wide enough to take in part of the neighbours' states, so its weight in the filled states and at the Fermi level can be too high.", "r²SCAN puts Lu's filled 4f levels too high, so their centre is too shallow.", "These states are calculated without spin–orbit coupling, which would split Lu 4f.", "The remaining notes are on the crystal's structure and ground state.", "r²SCAN can give a metal moments that are too large, or that the real one lacks, and can choose the wrong order."], "caution": "The crystal's structure or ground state is in some doubt; see the notes after the results.", "structure": {"cell": {"a": 10.532, "b": 11.245, "c": 5.4, "beta": 118.29}, "sites": [["Lu", "8f", 0.2326, 0.1375, 0.2354], ["Co", "4e", 0, 0.5035, 0.25], ["Co", "8f", 0.098, 0.139, 0.6276], ["Si", "4e", 0, 0.0128, 0.25], ["Si", "4e", 0, 0.2711, 0.25], ["Si", "4e", 0, 0.7126, 0.25], ["Si", "8f", 0.1654, 0.402, 0.1668]], "relaxed_in": "r²SCAN", "starting_structure": "a calculated one from the Materials Project"}, "values": {"filled_shells": {"Lu 5d": {"electrons_per_atom": 2.5, "centre_eV": -3.53, "lower_mark_eV": -9.0, "upper_mark_eV": -0.7}, "Lu 4f": {"electrons_per_atom": 14.0, "centre_eV": -4.73, "lower_mark_eV": -4.8, "upper_mark_eV": -4.6}, "Co 3d": {"electrons_per_atom": 8.0, "centre_eV": -2.2, "lower_mark_eV": -4.2, "upper_mark_eV": -0.9}, "Si 3p": {"electrons_per_atom": 2.8, "centre_eV": -4.29, "lower_mark_eV": -8.6, "upper_mark_eV": -1.4}}, "states_at_the_fermi_level_per_eV_per_atom": 0.3, "mean_states_per_eV_per_atom_in_ranges_from_the_fermi_level": {"−1.5 to 0 eV": 0.63, "−0.3 to 0 eV": 0.33, "0 to 0.3 eV": 0.35, "0 to 1.5 eV": 0.32}, "shares_at_the_fermi_level_percent": {"Co 3d": 49, "Si 3p": 23, "Lu 5d": 20, "the rest": 8}, "states_at_the_fermi_level_per_eV_per_atom_of_its_element": {"Lu 5d": 0.3, "Lu 4f": 0.003, "Co 3d": 0.48, "Si 3p": 0.13}}, "ground_state": {"method": "r²SCAN", "program": "our DFT code", "energy_above_hull_meV_per_atom": 0, "magnetic_order": "antiferromagnetic", "kind_of_order_is_decided_in_this_method": false}, "notes_on_the_results": {"notes": ["Within 1.5 eV of the Fermi level the density of states, per eV and atom and averaged over about 0.1 eV, is highest (1.32) at the lower end of that range. Within 1.5 eV of the Fermi level it is lowest (0.26) at +1.20 eV.", "The remaining notes are on the crystal's structure and ground state.", "The magnetic order is undecided, since the lowest states are too close to rank with confidence."]}, "run_times": {"this_property": ["Our DFT code, r²SCAN single point with density of states (40 atoms, 112 k-points, 504-point k-mesh for the density of states, spin-polarised): 7.7 min on 16 vCPUs (AMD EPYC)."]}}